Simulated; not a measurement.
{"formula": "PdVO4", "space_group": "I4_1md", "property": "a calculation that gave no result", "of": {"calculation": "the phonons' Boltzmann equation", "settings": {"functional": "r2SCAN", "temperature": 300, "grain": 100}}, "method": {"name": "the phonons' Boltzmann equation, for the crystal as relaxed in r²SCAN", "program": "dft"}, "notes": ["The remaining notes are on the crystal's structure and ground state.", "Without a U, r²SCAN can turn an insulating oxide or halide with moments into a metal.", "r²SCAN can give a metal moments that are too large, or that the real one lacks, and can choose the wrong order."], "structure": {"cell": {"a": 6.403, "c": 5.997}, "sites": [["Pd", "4a", 0, 0, 0], ["V", "4a", 0, 0, 0.4981], ["O", "8b", 0, 0.303, 0.5091], ["O", "8b", 0, 0.3111, 0.9871]], "relaxed_in": "r²SCAN", "starting_structure": "a calculated one from the Alexandria database"}, "ground_state": {"method": "r²SCAN", "program": "dft", "energy_above_hull_meV_per_atom": 89, "magnetic_order": "antiferromagnetic"}, "notes_on_the_results": {"notes": ["The conductivity isn't settled, since in 1 of the first 2 pairs of displaced supercells the electrons settled with other magnetic moments than the crystal's at rest. The supercells have other k-points and another smearing than the ground state, which can change a metal's moments too."]}, "run_times": {"this_calculation": ["Drawing of randomly displaced supercells: 3 s on 4 vCPUs (AMD EPYC).", "r²SCAN single point, 4 runs (spin-polarised): from 95 s (72 atoms, 3×3×3 k-mesh) to 3.4 min (120 atoms, 18 k-points) on 16 vCPUs, summing to 9.1 min.", "Together these used 2.4 vCPU-hours."]}}